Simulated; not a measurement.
{"material": "GeS on PdS₂", "family": "stacked monolayers of unlike semiconductors", "design": {"first": "PdS2", "second": "GeS"}, "what": "The band offsets of one monolayer on another. The barrier for an electron is the second sheet's conduction edge less the first's, and for a hole the first's valence edge less the second's. Where a sheet's two faces are of different elements, the one named last faces the other sheet. A polar sheet's free structure may be given either way up. No sheet's stability was tested. Structures are Cartesian, in Å.", "method": "The programs are VASP 6.6.1 (our patched build r9) and our DFT code, both without spin polarisation. Each free sheet is relaxed in r²SCAN+rVV10 in VASP, within its structure type, after a rough relaxation in PBEsol. Its band edges against the vacuum are from HSE06 in VASP, plus a shift by spin–orbit coupling. Its r²SCAN edges, which are given for comparison, are also VASP's, without the coupling. For PdS₂, the spin–orbit shift is from r²SCAN in VASP. For GeS, the spin–orbit shift is from r²SCAN in VASP. A slightly strained common cell gives the spacing, the binding and the dipole that joining makes, which is added to the offsets. The stack is relaxed in r²SCAN+rVV10 in VASP, with no dipole correction, and then in our DFT code, with a dipole correction, to forces of 0.03 eV/Å. Its binding and dipole are from single points in r²SCAN+rVV10 in our DFT code, with a dipole correction and without spin–orbit coupling. The common cell stands for a twisted or incommensurate stack, on which the spacing and binding depend. The sheets' mixing of states and screening of each other are left out, as are excitons, and an alloy is one ordered cell. The check against measurements used only VASP, with spin–orbit shifts from r²SCAN, so the steps in our DFT code are untested against measurement.", "check_against_measurements": {"summary": "No barrier for electrons was scored against a measurement in this family. Five between dichalcogenides of Mo, W or Pt were missed by 0.07 eV on average (Baranowski 2017, Li 2021, Catanzaro 2023, Zhao 2024, Zhang 2025). The one that was found for another sheet, from MoS₂ into BN, is converted from two measurements for holes that disagree (Xing 2020, Huberich 2026), and the calculation is 1.3 eV under their mean. The barrier for holes failed its check, mostly through doubtful measurements that it missed by up to 2.8 eV, as from WSe₂ into SnS₂ (Zribi 2019). It was 0.4 to 0.5 eV too small into BN from three dichalcogenides (Ulstrup 2019, Sushko 2020, Magorrian 2022), and 0.4 too large from MoSe₂ into PbI₂ (Xiao 2020). From WS₂ into GaS it is 0.97 eV, against 0.58 for stoichiometric GaS and 0.92 for a sulphur-poor film (Lu 2021). The least change below is a guess from those misses. No binding energy was checked.", "properties": {"barrier for electrons": {"bar": "unchecked", "least_change_taken_as_resolved": "0.6 eV"}}, "failed": {"barrier for holes": "an error in a change of 1.12 eV, against a bar of 0.35 and 1.07 for predicting no change, mostly through three doubtful measurements among nine"}}, "caution": "Some of these results are doubtful; see the notes after them.", "first": {"name": "PdS2", "formula": "PdS2", "structure_type": "pentagons, like PdSe₂", "edges_against_the_facing_vacuum_eV": {"r2SCAN": {"valence": -5.717, "conduction": -4.298}, "HSE06": {"valence": -6.219, "conduction": -3.982}, "HSE06_with_spin_orbit_shift": {"valence": -6.212, "conduction": -3.998}}, "edges_in_this_cell's_zone": ["0.41 Å⁻¹ from Γ", "0.81 Å⁻¹ from Γ"], "gap_eV": 2.214, "least_direct_gap_eV": 2.674, "vacuum_rise_from_far_to_facing_side_eV": -0.0, "before_relaxing": {"symbols": ["Pd", "Pd", "S", "S", "S", "S"], "cell": [[5.4168, 0.0, 0.0], [0.0, 5.5388, 0.0], [0.0, 0.0, 15.3176]], "positions": [[0.0, 0.0, 7.6588], [2.7084, 2.7694, 7.6588], [2.112552, -0.636962, 7.0], [-2.112552, 0.636962, 8.3176], [0.595848, 2.132438, 7.0], [-0.595848, -2.132438, 8.3176]]}, "relaxed": {"symbols": ["Pd", "Pd", "S", "S", "S", "S"], "cell": [[5.40475, 0.0, 0.0], [0.0, 5.522563, 0.0], [0.0, 0.0, 15.2937]], "positions": [[0.0, 0.0, 7.64685], [2.702375, 2.761282, 7.64685], [2.150235, 4.914822, 7.0], [3.254515, 0.607741, 8.2937], [0.55214, 2.15354, 7.0], [4.85261, 3.369023, 8.2937]]}}, "second": {"name": "GeS", "formula": "GeS", "structure_type": "puckered, like black phosphorus", "edges_against_the_facing_vacuum_eV": {"r2SCAN": {"valence": -5.31, "conduction": -3.317}, "HSE06": {"valence": -5.547, "conduction": -3.118}, "HSE06_with_spin_orbit_shift": {"valence": -5.545, "conduction": -3.165}}, "edges_in_this_cell's_zone": ["Γ", "0.68 Å⁻¹ from Γ"], "gap_eV": 2.38, "least_direct_gap_eV": 2.438, "vacuum_rise_from_far_to_facing_side_eV": 0.0, "before_relaxing": {"symbols": ["Ge", "S", "Ge", "S"], "cell": [[3.7125, 0.0, 0.0], [0.0, 4.095, 0.0], [0.0, 0.0, 16.385]], "positions": [[0.0, 0.1638, 9.385], [1.85625, 1.8837, 9.385], [1.85625, 2.2113, 7.0], [0.0, -0.1638, 7.0]]}, "relaxed": {"symbols": ["Ge", "S", "Ge", "S"], "cell": [[3.533215, 0.0, 0.0], [0.0, 4.599905, 0.0], [0.0, 0.0, 16.607049]], "positions": [[3.533215, 0.345989, 9.607049], [1.766607, 1.953964, 9.303468], [1.766607, 2.645942, 7.0], [-0.0, 4.253916, 7.303581]]}}, "alignment": "type II, with electrons in PdS₂ and holes in GeS, 1.58 eV apart", "barriers_from_first_into_second_eV": {"electron": 0.799, "hole": -0.633}, "stack": {"principal_strains": [[0.0089, 0.0016], [-0.0015, -0.0087]], "spacing_A": 2.98, "rigid_binding_meV_per_A2": 19.0, "rise_of_second_sheet_by_the_dipole_eV": -0.034, "before_relaxing": {"symbols": ["Pd", "Pd", "S", "S", "S", "S", "Pd", "Pd", "S", "S", "S", "S", "Pd", "Pd", "S", "S", "S", "S", "Pd", "Pd", "S", "S", "S", "S", "Pd", "Pd", "S", "S", "S", "S", "Pd", "Pd", "S", "S", "S", "S", "Pd", "Pd", "S", "S", "S", "S", "Pd", "Pd", "S", "S", "S", "S", "Ge", "S", "Ge", "S", "Ge", "S", "Ge", "S", "Ge", "S", "Ge", "S", "Ge", "S", "Ge", "S", "Ge", "S", "Ge", "S", "Ge", "S", "Ge", "S", "Ge", "S", "Ge", "S", "Ge", "S", "Ge", "S", "Ge", "S", "Ge", "S", "Ge", "S", "Ge", "S", "Ge", "S", "Ge", "S", "Ge", "S", "Ge", "S", "Ge", "S", "Ge", "S", "Ge", "S", "Ge", "S", "Ge", "S", "Ge", "S"], "cell": [[15.479126, 0.0, 0.0], [-7.422933, 15.588222, 0.0], [0.0, 0.0, 21.662749]], "positions": [[11.688502, 3.897056, 7.64685], [7.81872, 3.897055, 7.64685], [6.666063, 1.97927, 7.0], [8.971378, 5.814841, 8.2937], [9.761358, 2.775504, 7.0], [5.876083, 5.018608, 8.2937], [7.739563, 0.0, 7.64685], [3.869781, -0.0, 7.64685], [-4.705809, 13.670437, 7.0], [5.022439, 1.917785, 8.2937], [-1.610514, 14.46667, 7.0], [1.927144, 1.121552, 8.2937], [7.897878, 7.794111, 7.64685], [4.028096, 7.794111, 7.64685], [2.875439, 5.876326, 7.0], [5.180754, 9.711897, 8.2937], [5.970734, 6.672559, 7.0], [2.085459, 8.915663, 8.2937], [3.948939, 3.897056, 7.64685], [0.079157, 3.897055, 7.64685], [14.405626, 1.97927, 7.0], [1.231815, 5.814841, 8.2937], [2.021795, 2.775504, 7.0], [-1.86348, 5.018608, 8.2937], [0.0, 0.0, 7.64685], [11.609344, -0.0, 7.64685], [3.033754, 13.670437, 7.0], [12.762002, 1.917785, 8.2937], [6.129049, 14.46667, 7.0], [9.666707, 1.121552, 8.2937], [4.107254, 11.691167, 7.64685], [0.237472, 11.691166, 7.64685], [-0.915185, 9.773381, 7.0], [1.39013, 13.608952, 8.2937], [2.18011, 10.569615, 7.0], [-1.705165, 12.812719, 8.2937], [0.158315, 7.794111, 7.64685], [-3.711467, 7.794111, 7.64685], [10.615002, 5.876326, 7.0], [-2.558809, 9.711897, 8.2937], [-1.768829, 6.672559, 7.0], [9.825022, 8.915663, 8.2937], [-3.632309, 11.691167, 7.64685], [7.977035, 11.691166, 7.64685], [6.824378, 9.773381, 7.0], [-6.349433, 13.608952, 8.2937], [9.919673, 10.569615, 7.0], [6.034398, 12.812719, 8.2937], [1.365467, 11.445031, 12.0557], [3.59926, 12.277303, 12.359281], [4.213862, 11.964638, 14.662749], [6.447653, 12.79691, 14.359168], [5.451017, 9.366601, 12.0557], [7.68481, 10.198873, 12.359281], [8.299412, 9.886209, 14.662749], [10.533203, 10.718481, 14.359168], [-4.331321, 10.405816, 12.0557], [-2.097528, 11.238088, 12.359281], [-1.482926, 10.925424, 14.662749], [0.750865, 11.757695, 14.359168], [-0.245771, 8.327386, 12.0557], [1.988021, 9.159659, 12.359281], [2.602623, 8.846994, 14.662749], [4.836415, 9.679266, 14.359168], [3.839778, 6.248957, 12.0557], [6.073571, 7.081229, 12.359281], [6.688173, 6.768564, 14.662749], [8.921964, 7.600836, 14.359168], [7.925328, 4.170527, 12.0557], [10.15912, 5.002799, 12.359281], [10.773722, 4.690135, 14.662749], [13.007514, 5.522406, 14.359168], [9.536566, 7.288171, 12.0557], [11.770359, 8.120444, 12.359281], [-3.094165, 7.807779, 14.662749], [-0.860373, 8.640051, 14.359168], [-1.85701, 5.209742, 12.0557], [0.376783, 6.042014, 12.359281], [0.991385, 5.729349, 14.662749], [3.225176, 6.561621, 14.359168], [2.22854, 3.131312, 12.0557], [4.462332, 3.963584, 12.359281], [5.076934, 3.65092, 14.662749], [7.310726, 4.483192, 14.359168], [6.314089, 1.052883, 12.0557], [8.547882, 1.885155, 12.359281], [9.162484, 1.57249, 14.662749], [11.396275, 2.404762, 14.359168], [2.976706, 14.562675, 12.0557], [5.210499, 15.394948, 12.359281], [5.825101, 15.082283, 14.662749], [15.481825, 0.326332, 14.359168], [12.010877, 2.092097, 12.0557], [14.24467, 2.92437, 12.359281], [-0.619854, 2.611705, 14.662749], [1.613938, 3.443977, 14.359168], [-6.805632, 15.60189, 12.0557], [2.851094, 0.84594, 12.359281], [3.465696, 0.533275, 14.662749], [5.699487, 1.365547, 14.359168], [-2.720082, 13.52346, 12.0557], [-0.486289, 14.355733, 12.359281], [0.128313, 14.043068, 14.662749], [2.362104, 14.87534, 14.359168], [7.062255, 12.484246, 12.0557], [9.296048, 13.316518, 12.359281], [-5.568476, 13.003853, 14.662749], [-3.334684, 13.836125, 14.359168]]}, "relaxed": {"symbols": ["Pd", "Pd", "S", "S", "S", "S", "Pd", "Pd", "S", "S", "S", "S", "Pd", "Pd", "S", "S", "S", "S", "Pd", "Pd", "S", "S", "S", "S", "Pd", "Pd", "S", "S", "S", "S", "Pd", "Pd", "S", "S", "S", "S", "Pd", "Pd", "S", "S", "S", "S", "Pd", "Pd", "S", "S", "S", "S", "Ge", "S", "Ge", "S", "Ge", "S", "Ge", "S", "Ge", "S", "Ge", "S", "Ge", "S", "Ge", "S", "Ge", "S", "Ge", "S", "Ge", "S", "Ge", "S", "Ge", "S", "Ge", "S", "Ge", "S", "Ge", "S", "Ge", "S", "Ge", "S", "Ge", "S", "Ge", "S", "Ge", "S", "Ge", "S", "Ge", "S", "Ge", "S", "Ge", "S", "Ge", "S", "Ge", "S", "Ge", "S", "Ge", "S", "Ge", "S"], "cell": [[15.479126, 0.0, 0.0], [-7.422933, 15.588222, 0.0], [0.0, 0.0, 21.058445]], "positions": [[11.606966, 3.80999, 7.850015], [7.716248, 3.818427, 7.925655], [6.612769, 1.878714, 7.312003], [8.841252, 5.767458, 8.470387], [9.654477, 2.702273, 7.295664], [5.74093, 4.972346, 8.380306], [7.66974, -0.082818, 7.986801], [-3.644048, 15.502659, 7.816935], [-4.727685, 13.568268, 7.151519], [4.848459, 1.873052, 8.435005], [-1.665681, 14.394841, 7.30963], [1.801588, 1.054175, 8.238021], [7.808809, 7.720169, 7.74205], [3.966424, 7.701506, 7.622268], [2.811672, 5.796693, 6.967432], [5.106616, 9.643184, 8.183377], [5.91705, 6.576069, 7.034283], [2.049889, 8.814716, 8.301491], [3.849024, 3.823882, 7.671418], [0.019554, 3.803656, 7.627793], [14.319609, 1.909965, 6.968543], [1.186592, 5.710079, 8.286267], [1.954437, 2.70028, 6.94405], [-1.889011, 4.881176, 8.357418], [15.369464, -0.076389, 7.5915], [11.524745, -0.085171, 7.74325], [2.908887, 13.610525, 7.106788], [12.719208, 1.820011, 8.335211], [6.005745, 14.416981, 6.939197], [9.639463, 1.011948, 8.550083], [4.003475, 11.615998, 7.630858], [0.157625, 11.598061, 7.875334], [-1.003778, 9.6926, 7.231265], [1.33658, 13.507998, 8.488473], [2.051192, 10.510562, 7.064619], [-1.77379, 12.700885, 8.541532], [0.083685, 7.707759, 7.798969], [11.670577, 7.710642, 7.902437], [10.541461, 5.790861, 7.249496], [-2.657464, 9.624541, 8.516783], [-1.872667, 6.628554, 7.202586], [9.706421, 8.853751, 8.453962], [-3.711022, 11.604389, 7.877599], [7.899509, 11.606516, 7.63661], [6.803569, 9.675893, 6.958986], [-6.493276, 13.546251, 8.276341], [9.878869, 10.484239, 7.135615], [5.938872, 12.734331, 8.190306], [1.426974, 11.46274, 11.334745], [3.673282, 12.316765, 11.556664], [4.2487, 12.042371, 13.910345], [6.498893, 12.859007, 13.678192], [5.470933, 9.453445, 11.416041], [7.753848, 10.243276, 11.608663], [8.341213, 9.972024, 13.937582], [-4.888421, 10.784967, 13.679128], [-4.27065, 10.489121, 11.369589], [-2.040377, 11.325582, 11.679695], [-1.412531, 11.010933, 13.981145], [0.836796, 11.803028, 13.655504], [-0.180372, 8.427333, 11.33014], [2.076162, 9.191709, 11.706074], [2.680534, 8.857242, 14.005436], [4.907291, 9.736254, 13.754034], [3.948644, 6.297908, 11.221719], [6.173937, 7.142916, 11.562979], [6.704477, 6.846265, 13.911367], [8.962819, 7.66027, 13.718769], [8.019544, 4.204713, 11.403851], [10.255895, 5.043721, 11.695925], [10.818225, 4.736241, 14.026931], [-2.423931, 5.59637, 13.836565], [9.596071, 7.340149, 11.417389], [-3.650944, 8.18263, 11.6889], [-3.045483, 7.91656, 14.013966], [-0.811543, 8.717452, 13.649324], [-1.924357, 5.370094, 11.474708], [0.368801, 6.122855, 11.624353], [1.078545, 5.797777, 13.89853], [3.314032, 6.589541, 13.546509], [2.320163, 3.187967, 11.229437], [4.561815, 4.000151, 11.578492], [5.11073, 3.713237, 13.917362], [7.351876, 4.547278, 13.691952], [6.443649, 1.107055, 11.355274], [8.663203, 1.929147, 11.738169], [9.279447, 1.599216, 14.036825], [11.49953, 2.44629, 13.71041], [3.049373, 14.627508, 11.316604], [5.292604, 15.450251, 11.578805], [5.873236, 15.169901, 13.903714], [0.052668, 0.419092, 13.624483], [12.025603, 2.164751, 11.3567], [-1.230433, 3.045693, 11.555471], [-0.579686, 2.724788, 13.859572], [1.662935, 3.513405, 13.531473], [0.69674, 0.058801, 11.336859], [2.939652, 0.898854, 11.610898], [3.523933, 0.630828, 13.947416], [5.76532, 1.423074, 13.652982], [-2.673185, 13.626233, 11.377114], [-0.386896, 14.385347, 11.624399], [0.220427, 14.097157, 13.941115], [2.465836, 14.901786, 13.650599], [7.169488, 12.564247, 11.387639], [-6.068307, 13.369793, 11.727339], [-5.483224, 13.088774, 14.033295], [-3.251852, 13.923191, 13.721821]]}}, "notes_on_the_results": {"warnings": ["In this cell PdS₂ ripples by 0.4 Å from crest to trough, in r²SCAN+rVV10. The spacing is between the faces' mean heights, and the binding is against the sheets held in that shape."]}, "run_times": ["relaxation in r²SCAN+rVV10, in our DFT code (108 atoms): 264 s on 16 vCPUs (Intel Xeon).", "single point in r²SCAN+rVV10, in our DFT code, 3 runs (48 to 108 atoms): 19 to 63 s each on 16 vCPUs (AMD EPYC)."]}